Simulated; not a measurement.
{"formula": "BeS", "space_group": "F-43m", "property": "point defect", "of": {"defect": "F on S's site"}, "method": {"name": "r²SCAN supercell at one k-point, searched from several starting structures in PBEsol, corrected for its size, and set against HSE06's band edges", "program": "VASP 6.6.1, with our DFT code for the band edges and the permittivity, and pydefect 0.10.1 for the correction", "known_error": "Twenty donors' levels were 0.15 eV from measured ones on average, but the seven deeper than 0.1 eV were 0.4 off and the worst 1.4; formation energies were 0.5 eV off for Schottky and Frenkel pairs, nearly all in halides, and a like calculation of neutral oxygen vacancies was 0.8 eV off."}, "notes": ["Charges from +1 to −1 were calculated, in a supercell of 54 atoms whose images lie 10.3 Å apart. There, at one mean-value k-point, away from Γ, VASP relaxed ten defect structures with PBEsol, and then, with r²SCAN, the best at each charge that the defect held. A relaxation stops, often at its first step in the second functional, once it is predicted to gain under 4 meV more in the first or 8 meV in the second, and that gain is counted. One that runs out of steps may have up to 50 meV left. The size correction (after Kumagai and Oba) uses a static permittivity of 7.1.", "The remaining notes are on the crystal's structure and ground state.", "The gap in r²SCAN is typically 20 to 30% too narrow, by our tests."], "caution": "Some of these results are doubtful; see the notes after them.", "structure": {"cell": {"a": 4.869}, "sites": [["Be", "4a", 0, 0, 0], ["S", "4c", 0.25, 0.25, 0.25]], "relaxed_in": "r²SCAN", "starting_structure": "a measured one from the Crystallography Open Database"}, "values": {"host_band_gap_eV": 4.09, "stable_charges": [1, 0], "further_charges_may_be_stable": true, "transition_levels": [{"charges": "+1/0", "above_valence_band_eV": null, "below_conduction_band_eV": null}], "formation_energy_with_fermi_level_at_valence_band_top_eV": {"+1": -0.52, "0": null, "-1": 6.95}, "formation_energy_with_fermi_level_in_mid_gap_eV": 1.53, "growth_for_these_energies": {"favours_the_defect": "most", "chemical_potentials_from_elements_at_0_K_eV": {"F": -5.25, "S": -2.44}, "in_equilibrium_with": ["elemental Be", "solid BeF₂ from the Materials Project"]}, "unpaired_electrons": {"+1": 0, "0": 1}}, "ground_state": {"method": "r²SCAN", "program": "our DFT code", "energy_above_hull_meV_per_atom": 0, "magnetic_order": "none"}, "notes_on_the_results": {"notes": ["Aligned by the mean electrostatic potential, HSE06's valence-band top lies 0.45 eV below r²SCAN's, and its conduction-band bottom 0.05 eV above r²SCAN's, whose gap is 3.60 eV with the supercell's settings. Unless it is said below, a deep level stays put while those edges move, so its depth changes by that edge's shift.", "It isn't known whether the defect can turn negative.", "At a charge of +1, it has 2 Be at 1.66 Å, where S had 4 Be at 2.11 Å, and lies 0.6 Å off the site. At a charge of 0 the defect has the localised electron. It is shared by two Be, which close from 4.21 to 3.74 Å and hold 26% of its orbital each.", "At a charge of −1 it or the atoms near it can rearrange, but the best such structure that was found misses being stable by 0.11 eV where it comes nearest: it has 2 Be at 1.57 Å, where S had 4 Be at 2.11 Å, and lies 1.1 Å off the site.", "The following capture's numbers are only for information, and aren't settled, since the energy of one of its two charges isn't. At a charge of 0 the defect can capture a hole from the valence-band top, which frees 3.27 eV. The atoms then move, by 1.4 amu^½ Å in mass-weighted distance, and give 0.49 eV to phonons, so the emission peaks at 2.78 eV. Of that relaxation, 0.14 eV is the correction for the cell's size, mostly for the ions' polarisation beyond it. The motion and its forces are only those within the cell. By the forces that set off that motion, the phonons' mean energy is 56 meV, and so the Huang–Rhys factor is 8.7. That makes the band 0.39 eV wide at half its height in the cold, and 0.44 eV at 300 K. The two states' parabolas cross 4.0 eV up, which is the classical barrier to capture without light. Any error in HSE06's gap passes into these energies.", "At a charge of 0 the electron is loosely trapped. In our tests such ones came out up to 1.1 eV deeper than in HSE06, so that charge's energy and levels aren't settled.", "These numbers aren't settled, and are only for information. With the Fermi level at the valence-band top, the formation energy came out at 2.75 eV at a charge of 0. A localised carrier's energy is from an orbital of the distorted cell without it, and moves with its band edge from r²SCAN to HSE06. Counted from the valence-band top, the runs put the level (+1/0) at 3.27 eV.", "F₂ is taken as no richer than at 1000 K and 1 bar, and all else is at 0 K. With the Fermi level less than 0.52 eV above the valence-band top its energy is below zero, so it would form until it had pushed the Fermi level back.", "Only the nearest neighbours are listed, so longer bonds may be left out. HSE06 often makes so wide a gap too narrow, by a few tenths of an eV or, in the widest, by over 2 eV, so levels may lie further from one edge or both than is given, and one just inside the true gap may be missed. The edges' error also passes into the formation energies of charged states, and of those with a shallow or localised carrier."]}, "run_times": {"this_property": ["Our DFT code, r²SCAN single point (2 atoms, 7×7×7 k-mesh): 1 s on 4 vCPUs (Intel Xeon).", "Our DFT code, HSE06 single point with band energies (2 atoms, 6×6×6 k-mesh, bands at 2 k-points): 3 s on 16 vCPUs (AMD EPYC).", "Our DFT code, r²SCAN single point with band energies (2 atoms, 9×9×9 k-mesh, bands at 4 k-points): 2 s on 4 vCPUs (AMD EPYC).", "Our DFT code, r²SCAN DFPT Γ-point phonons, permittivity and Born charges with their ground state (2 atoms, 7×7×7 k-mesh, 8×8×8 k-mesh for the field's response in a reduced basis): 19 s on 4 vCPUs (AMD EPYC).", "pydefect, finite-size charge corrections, 12 runs: 2 to 3 s each on 4 vCPUs (AMD EPYC), summing to 33 s.", "Its runs, timed or not, include those on the perfect crystal, and any on an element, but not those behind its hull of competing phases."]}}